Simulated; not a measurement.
{"formula": "CaZn2N2", "space_group": "P-3m1", "property": "relaxed structure and ground state", "method": {"name": "r²SCAN-L", "program": "VASP 6.6.1", "in_general": "The crystal is relaxed with density functional theory in VASP, a plane-wave PAW code, using r²SCAN-L, a meta-GGA functional that takes the density's Laplacian in place of the orbitals' kinetic energy, with spin. DFT starts from a learned potential's guess (PET-MAD or PET-OMat) where that lies near the starting structure, and from the starting structure too where the guess goes far. A few collinear magnetic orders are tried wherever a moment survives, and the relaxation keeps the starting symmetry unless such an order lowers it. All this is at 0 K, for perfectly ordered crystals, without zero-point energy, spin–orbit coupling, a Hubbard U or long-range dispersion forces. VASP gives the energies, forces and stresses, and our own optimiser moves the atoms and the cell, with the stress corrected for the finite cutoff. With moments it converges badly in VASP at these settings. In our tests on 16 small magnets a tenth of its runs failed, and only four crystals had a result after four or more hours on 16 CPUs. Four elements that it doesn't take here converged in it to energies that seem too low by over 0.1 eV per atom, and a compound could do the same.", "caveats": ["In our tests this functional took one or more elements, which it isn't run on, to energies that seem too low by over 0.1 eV per atom. A compound could do the same."]}, "values": {"volume_Å3_per_atom": 12.31, "density_g_per_cm3": 5.36, "formation_energy_eV_per_atom": -0.502, "band_gap_eV": 0.89, "least_direct_gap_eV": 0.89, "magnetic_order": "none"}, "structure": {"cell": {"a": 3.446, "c": 5.984}, "sites": [["Ca", "1a", 0, 0, 0], ["Zn", "2d", "1/3", "2/3", 0.361], ["N", "2d", "1/3", "2/3", 0.7414]], "relaxed_in": "r²SCAN-L", "starting_structure": "a calculated one from the Materials Project", "before_relaxation": {"space_group": "P-3m1", "cell": {"a": 3.446, "c": 5.99}, "sites": [["Ca", "1a", 0, 0, 0], ["Zn", "2d", "1/3", "2/3", 0.362], ["N", "2d", "1/3", "2/3", 0.7384]]}}, "notes_on_the_results": {"notes": ["Relaxed CaZn₂N₂: space group P-3m1, 5 atoms in the primitive cell, 12.31 Å³ per atom, 5.36 g/cm³", "Neighbours: Ca has 6 N at 2.52 Å and 6 Zn at 2.94 Å [CaN₆ octahedron, angles 86 to 94°]. Zn has 4 N (3 at 2.08 and 1 at 2.28 Å), 3 Zn at 2.59 Å and 3 Ca at 2.94 Å [ZnN₄ tetrahedron]. N has 4 Zn (3 at 2.08 and 1 at 2.28 Å) and 3 Ca at 2.52 Å. The shortest Ca–Ca distance is 3.45 Å.", "Formation energy: −0.502 eV per atom, from fcc Ca (space group Fm-3m), hcp Zn (space group P6_3/mmc) and N₂ molecules.", "Magnetism: no moments survive from a start with parallel spins.", "Band gap (r²SCAN-L): 0.89 eV, direct, at Γ."]}, "run_times": {"this_calculation": ["VASP, r²SCAN-L single point, 3 runs (5 atoms): from 51 s (81 k-points, spin-polarised, light settings) to 1.8 min (576 k-points) on 4 vCPUs (AMD EPYC), summing to 3.9 min.", "The learned potential PET-OMat, finite-difference Hessian to precondition DFT's relaxation (5 atoms): 8 s on 4 vCPUs (Intel Xeon).", "VASP, r²SCAN-L relaxation (5 atoms, 196 k-points, 4 steps): 5.1 min on 4 vCPUs (AMD EPYC).", "VASP, r²SCAN-L single point with band energies (5 atoms, 375 k-points, bands at 241 k-points): 2.2 min on 4 vCPUs (AMD EPYC).", "Together these used 45 vCPU-minutes."]}}